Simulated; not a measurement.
{"subject": "InGaZnO₄ with Nb on 4% of the Zn sites (4.9×10²⁰ cm⁻³)", "series": ["Dopants on 4% of the Zn sites of InGaZnO₄ (4.9×10²⁰ cm⁻³)", "Nb on Zn in InGaZnO₄"], "host": {"name": "InGaZnO₄", "space_group": "R3m", "conventional_vectors_ang": {"a": [-1.655, 2.867, 0.0], "b": [3.311, 0.0, 0.0], "c": [0.0, 0.0, -25.765]}, "about": "Its lattice was relaxed beforehand in our DFT code, with r²SCAN. It's a crystal with its Ga and Zn in separate layers. Real IGZO has those mixed, and in transistors is mostly amorphous.", "conduction_edge_at": "Γ", "valence_edge_at": "0.33 of the way from Γ to Z"}, "cell": {"about": "One neutral dopant in a periodic cell with the undoped lattice, so the dopants form an ordered array, all of them substitutional, with no pairs, clusters or compensating defects. It doesn't show whether so much can be dissolved, or how much of it would be active in a real sample. In particular, one neutral dopant can't form a negative DX centre by taking another's electron.", "formula": "Zn24In25Ga25O100Nb", "nearest_dopants_apart_ang": 12.8, "vectors_ang": [[0.0, -9.557, -8.588], [8.277, -4.779, 8.588], [-8.277, -4.779, 8.588]]}, "structure": {"method": "r²SCAN in VASP 6.6.1 (our patched build), on a k-mesh of 3×3×3, through Γ, with our own optimiser. PBEsol first relaxed 7 starts with no symmetry in a cell of 63 atoms: the dopant on its site, with its neighbours moved out or in, with a bond broken in either of two ways, and shaken. r²SCAN then relaxed the lowest few there, each with the symmetry that it nearly had, and the best once more with no symmetry and a bond stretched. That search was repeated in a cell of 28 atoms, where free electrons cost more, and its best form, if new, was tried too. The lowest, and up to five others that might be lower at this concentration, were then relaxed in this cell. A form with less symmetry is taken only if it's lower by about 0.03 eV. In r²SCAN, a dopant whose valence differs from the replaced atom's began with a moment, and unless one is given lost it, or was lower without it. A hybrid's own relaxation, which wasn't run, might trap a carrier that this leaves free.", "known_error": "The search can miss a lower form for a dopant with two or more spare electrons. ", "site": "Zn site, beside 4 O", "dopant's_move_ang": 0.07, "bonds_ang": ["O 1.934", "O 1.934", "O 1.934", "O 1.974", "O 2.267"], "the_replaced_atom's_bonds_ang": ["O 1.969", "O 1.993", "O 1.993", "O 1.993"], "atoms_near_the_dopant_ang": ["Nb 0.000 0.000 0.000", "O 0.000 1.893 0.398", "O -1.639 -0.946 0.398", "O 1.639 -0.946 0.398", "O 0.000 0.000 -1.974", "O 0.000 0.000 2.267", "Ga 0.000 1.942 2.580", "Ga -1.682 -0.971 2.580", "Ga 1.682 -0.971 2.580", "Zn 3.409 0.023 -0.103", "Zn -3.409 0.023 -0.103", "Zn -1.685 -2.964 -0.103", "Zn 1.685 -2.964 -0.103", "Zn 1.724 2.941 -0.103", "Zn -1.724 2.941 -0.103", "In 0.000 1.949 -3.155", "In -1.688 -0.975 -3.155", "In 1.688 -0.975 -3.155", "O 0.000 -3.808 0.485", "O -3.297 1.904 0.485", "O 3.298 1.904 0.485", "O 3.305 -0.003 -2.054", "O -3.305 -0.003 -2.054", "O -1.656 -2.861 -2.054", "O 1.656 -2.861 -2.054", "O 1.650 2.864 -2.054", "O -1.650 2.864 -2.054", "O -1.663 -2.838 2.395", "O 1.663 -2.838 2.395", "O -1.626 2.859 2.395", "O 1.626 2.859 2.395", "O -3.289 -0.022 2.395", "O 3.289 -0.022 2.395"]}, "lattice_strain": {"method": "r²SCAN in VASP 6.6.1 (our patched build): the doped cell's stress, less the undoped cell's and corrected for the plane waves' cutoff and the forces left on its atoms, over the host's stiffness. This is the strain that would free the cell, to first order, averaged over the dopant's orientations. It includes the free carriers' own effect. The bands below are at the undoped lattice, and the gap's further change is the undoped host's under this strain, in r²SCAN.", "known_error": "Against measured lattices, for 17 dopants in Si, Ge, diamond, GaAs, GaSb and two oxides, the median error in the strain over the dopants' density was 0.25 Å³, or 9%, with every sign right, which passed our check. In those oxides, Nb's in SrTiO₃ was 1% too large, and Sn's in In₂O₃ 37% too small. It has no layered host. ", "mean_linear_strain_percent": 0.254, "by_axis_percent": {"across c": 0.191, "along c": 0.378}, "linear_strain_over_the_dopants'_density_ang3": 5.17, "gap's_further_change_eV": -0.032}, "bands": {"method": "Each method is a self-consistent run in VASP 6.6.1 (our patched build) on the structure above, with a Gaussian smearing of 0.08 eV and no spin–orbit coupling. Our own script unfolds its orbitals by projecting them on the host's Bloch states. A doped cell's band edge is where most of the weight of the host's edge state has gone, so the dopant's own states may lie in the gap beyond it. Where the dopant splits degenerate states, an edge or valley is the mean of those that fold onto one k-point of the cell. Changes are from the same cell with no dopant, and an edge's own shift is against the mean potential at the cores of the host's atoms beyond the dopant's neighbours. A share on an atom is that of the weight within all the atoms' spheres. Carriers count as free where over half of their orbital (or 35%, if that gives a whole number of them) lies on the host's few states nearest the edge, or nearly all on its nearest dozen, and the edge itself holds some. Two filled orbitals that share one such state evenly count as one. The plane waves reach 430 eV, with the PAW files Ga_d_GW, In_d_GW, Nb_sv, O_GW and Zn_GW. The undoped host's Fermi surface for that many carriers comes from fine k-meshes of its primitive cell, in the same method, at 0 K, and gives the rigid bands' values. The unfolded band's shift and slope at one pair of k-points then give the values with the dopant, and those with the same carriers in a uniform background in its place. Those points lie away from the array's Bragg planes, on HSE06's surface for the nearest of 0.5, 1, 2 or 3 carriers in the cell. An ordered array also slows an orbital just by mixing in the host's states that it folds nearby, as a random alloy wouldn't. So the slope is divided by that which the same mixture of up to 14 of the nearest would have in the rigid bands. The Fermi level and the edges keep the array's repulsion between those states, except among nearly level ones, whose mean is taken. The optical mass is ne²/ε₀ωp², with ωp unscreened, so a measured plasma edge lies lower by about √ε∞. It has no enhancement by phonons. None of these functionals has the carriers' dynamical screening, which narrows a real doped crystal's gap, and only the hybrid has part of their exchange. The absorption edge is the lowest vertical transition that the carriers don't block, whether or not it's allowed, with no excitons or band tails. The band that holds no carriers is taken to shift as its edge does. The array folds host states near the conduction edge onto each other, and the dopant's self-consistent potential mixes them. The scattering potential is the root-mean-square matrix element between those that first become nearly level, about 0.80 eV from the edge and 0.50 Å⁻¹ apart, times the cell's volume. Where a second band is nearly level at the same wavevector, the mean includes the element with it too, which may be zero by symmetry. In the Born approximation the rate of scattering between them goes as its square. It isn't a mobility, and says nothing of scattering between other states. It's left out where the dopant mixes them strongly with further levels. Levels are from the doped cell's valence edge, and their ranges are over the k-points that were run. The dopant's own are the states with over a quarter of their weight on it, within the energies that were looked at.", "known_error": "The masses missed our check against measured plasma energies: for 10 pairs of host and dopant, HSE06's median error was 32%, and the meta-GGAs' 19 to 34%. In HSE06, Mo in In₂O₃ got no mass, and counts as a miss. P in Ge was within 1%, Sn in In₂O₃ about 10% too light, C in GaAs 45% too heavy, and Nb in SrTiO₃ 65% too light. Two labs' masses for Al in ZnO themselves differ by a factor of 1.8. The rise of the absorption edge, or of the Fermi level over the valence edge, missed our check: for 10 donors in oxides and GaN, HSE06's was always above the measured one, by a median of 0.24 eV, or 82%, and the meta-GGAs' by 0.23 to 0.29 eV. It had the right order in 39 of the 41 pairs of one lab's samples that differ by over 0.05 eV. The gap's narrowing by carriers missed our check: for Si in β-Ga₂O₃ and Zn in GaAs, HSE06 gave only about 12% of that inferred from measurements, and the meta-GGAs about 5%. Which of a dopant's carriers are bound, and its own levels, weren't checked against measurements, and one dopant in a cell can't be a mixture of charge states. Mo on 6.25% of In₂O₃'s In sites has no free electrons here in HSE06, though measured Mo-doped films have 2 to 5×10²⁰ cm⁻³. In our tests on F in ZnO and Al in Si, a cutoff of 620 eV with finer grids moved the meta-GGAs' change of gap, Fermi level and mass by at most 1%. For Al in 54 atoms of Si, a finer k-mesh moved HSE06's by 3%, 1% and under 1%. The array's shape matters. For 147 dopants in two shapes of cell, scaled to one concentration, r²SCAN's change of gap differed by a median of 0.012 eV (28% of it), and for one in ten by over 0.04 eV, or more than its own size. Between two shapes of cell, for 120 donors and acceptors in r²SCAN, the dopant's effect on the Fermi level differed by a median of 0.006 eV (2% of its depth), and for one in ten by over 0.04 eV (9%). Its effect on the mass differed by under 4% of the mass for nine in ten. ", "r²SCAN, a meta-GGA": {"k_mesh": "3×3×3, through Γ", "spin": "It was started with a moment, and the array's moments are all parallel. An edge's level is the two spins' mean.", "outcome": "States that aren't host-like lie at the Fermi level and pin it, so each dopant gives about 2.37 free electrons to the host's conduction band, or 1.2×10²¹ cm⁻³. That is our estimate of what the band holds once it has one Fermi level with those states, whose own levels are held fixed. The run's coarse k-mesh counts 2.08. It's more sensitive still to the dopant's bonds, which are r²SCAN's in every method. ", "undoped_gap_eV": 1.749, "gap_change_eV": -0.006, "conduction_edge": {"shift_eV": -0.03, "weight_kept_percent": 99, "on_the_dopant_percent": 0.2, "minority_spin_over_majority_eV": 0.006}, "valence_edge": {"shift_eV": -0.024, "weight_kept_percent": 82, "on_the_dopant_percent": 0.1, "minority_spin_over_majority_eV": 0.001}, "free_electrons": {"with_the_dopant": {"fermi_level_above_the_conduction_edge_eV": 1.213, "fermi_level_above_the_valence_edge_eV": 2.957, "absorption_edge's_rise_eV": 1.21, "optical_mass_in_electron_masses": 0.441, "unscreened_plasma_energy_eV": 1.91}, "undoped_with_rigid_bands": {"fermi_level_above_the_conduction_edge_eV": 1.237, "absorption_edge's_rise_eV": 1.239, "optical_mass_in_electron_masses": 0.435, "optical_mass_by_axis": {"across c": 0.427, "along c": 0.452}, "unscreened_plasma_energy_eV": 1.92, "states_at_the_fermi_level_per_eV_cm3": 1.9e+21}}, "conduction_band_at_the_level_that_2_electrons_for_each_dopant_would_reach": {"slope_over_the_undoped_band's": 0.99, "with_only_the_seven_nearest_put_down_to_the_array": 0.98, "with_the_array's_own_slowing": 0.97, "weight_kept_percent": 93, "on_the_dopant_percent": 1.7, "mostly_in_its_shell": "d", "on_the_replaced_atom_when_undoped_percent": 0.3}, "scattering_potential_for_electrons_eV_ang3": 59.0, "energies_looked_at_eV": [-1.2, 5.2], "notes": ["The dopant's effect on the Fermi level's depth is uncertain, as another method's note shows."]}, "TASK, a meta-GGA made for band gaps": {"k_mesh": "3×3×3, through Γ", "spin": "It was started with a moment, and the array's moments are all parallel. An edge's level is the two spins' mean.", "outcome": "Each dopant gives 2 free electrons to the host's conduction band, or 9.8×10²⁰ cm⁻³.", "moment_bohr_magnetons": {"cell": 1.26, "in_the_dopant's_sphere": 0.98, "in_its_neighbours'": -0.06}, "undoped_gap_eV": 2.669, "gap_change_eV": -0.006, "conduction_edge": {"shift_eV": -0.048, "weight_kept_percent": 99, "on_the_dopant_percent": 0.2, "minority_spin_over_majority_eV": 0.016}, "valence_edge": {"shift_eV": -0.042, "weight_kept_percent": 85, "on_the_dopant_percent": 0.1, "minority_spin_over_majority_eV": 0.001}, "free_electrons": {"with_the_dopant": {"fermi_level_above_the_conduction_edge_eV": 1.035, "fermi_level_above_the_valence_edge_eV": 3.698, "absorption_edge's_rise_eV": 1.031, "optical_mass_in_electron_masses": 0.423, "unscreened_plasma_energy_eV": 1.79}, "undoped_in_a_uniform_background": {"gap_change_eV": -0.027, "fermi_level_above_the_conduction_edge_eV": 1.061, "absorption_edge's_rise_eV": 1.037, "optical_mass_in_electron_masses": 0.416, "unscreened_plasma_energy_eV": 1.8}, "undoped_with_rigid_bands": {"fermi_level_above_the_conduction_edge_eV": 1.051, "absorption_edge's_rise_eV": 1.053, "optical_mass_in_electron_masses": 0.423, "optical_mass_by_axis": {"across c": 0.415, "along c": 0.441}, "unscreened_plasma_energy_eV": 1.79, "states_at_the_fermi_level_per_eV_cm3": 1.7e+21}}, "band_at_the_fermi_surface": {"slope_over_the_undoped_band's": 1.0, "with_only_the_seven_nearest_put_down_to_the_array": 1.0, "with_the_array's_own_slowing": 0.99, "weight_kept_percent": 95, "on_the_dopant_percent": 1.6, "mostly_in_its_shell": "d", "on_the_replaced_atom_when_undoped_percent": 0.3}, "scattering_potential_for_electrons_eV_ang3": 53.0, "energies_looked_at_eV": [-1.2, 6.2], "notes": ["The dopant's effect on the Fermi level's depth is uncertain. Against the uniform background it's -0.03 eV by the sampled k-points, but -0.10 eV by the two cells' own k-meshes, of a depth of 1.04 eV."]}, "LAK, a meta-GGA made for gaps and bonding": {"k_mesh": "3×3×3, through Γ", "spin": "It was started with a moment, and the array's moments are all parallel. An edge's level is the two spins' mean.", "outcome": "Each dopant gives 2 free electrons to the host's conduction band, or 9.8×10²⁰ cm⁻³.", "moment_bohr_magnetons": {"cell": 1.04, "in_the_dopant's_sphere": 0.78, "in_its_neighbours'": 0.01}, "undoped_gap_eV": 1.98, "gap_change_eV": 0.016, "conduction_edge": {"shift_eV": -0.013, "weight_kept_percent": 99, "on_the_dopant_percent": 0.2, "minority_spin_over_majority_eV": 0.005}, "valence_edge": {"shift_eV": -0.029, "weight_kept_percent": 83, "on_the_dopant_percent": 0.1, "minority_spin_over_majority_eV": 0.001}, "free_electrons": {"undoped_in_a_uniform_background": {"gap_change_eV": 0.012, "fermi_level_above_the_conduction_edge_eV": 1.109, "absorption_edge's_rise_eV": 1.122, "optical_mass_in_electron_masses": 0.414, "unscreened_plasma_energy_eV": 1.81}, "undoped_with_rigid_bands": {"fermi_level_above_the_conduction_edge_eV": 1.107, "absorption_edge's_rise_eV": 1.108, "optical_mass_in_electron_masses": 0.416, "optical_mass_by_axis": {"across c": 0.411, "along c": 0.424}, "unscreened_plasma_energy_eV": 1.8, "states_at_the_fermi_level_per_eV_cm3": 1.7e+21}}, "scattering_potential_for_electrons_eV_ang3": 53.0, "energies_looked_at_eV": [-1.2, 5.5], "notes": ["We couldn't follow the unfolded band at the sampled k-points, where the dopant mixes strongly with it or another band crosses it, so it's given no Fermi level or mass."]}, "no_result": {"HSE06": "It wasn't run in this cell."}}, "run_times": ["PBEsol relaxation of a doped cell in VASP, 14 runs (28 to 63 atoms): 122 to 1,338 s each on 8 vCPUs (AMD EPYC, Intel Xeon).", "r²SCAN relaxation of a doped cell in VASP, 11 runs (28 to 175 atoms): 1,739 to 31,041 s each on 32 vCPUs (AMD EPYC, Intel Xeon).", "r²SCAN relaxation of a doped cell in VASP, 2 runs (28 atoms): 883 to 1,350 s each on 16 vCPUs (AMD EPYC).", "a relaxation of a doped cell in VASP, with no result as it passed its time limit: 43,204 s on 32 vCPUs (AMD EPYC).", "r²SCAN bands of the doped cell in VASP (175 atoms): 20,164 s on 32 vCPUs (AMD EPYC).", "r²SCAN bands of the undoped cell in VASP (175 atoms): 3,316 s on 32 vCPUs (Intel Xeon).", "r²SCAN bands of the undoped cell with carriers in a uniform background in VASP (175 atoms): 5,846 s on 32 vCPUs (AMD EPYC).", "TASK bands of the doped cell in VASP (175 atoms): 20,719 s on 32 vCPUs (AMD EPYC).", "TASK bands of the undoped cell in VASP (175 atoms): 14,396 s on 32 vCPUs (AMD EPYC).", "TASK bands of the undoped cell with carriers in a uniform background in VASP (175 atoms): 10,469 s on 32 vCPUs (AMD EPYC).", "LAK bands of the doped cell in VASP (175 atoms): 10,397 s on 32 vCPUs (AMD EPYC).", "LAK bands of the undoped cell in VASP (175 atoms): 4,098 s on 32 vCPUs (AMD EPYC).", "LAK bands of the undoped cell with carriers in a uniform background in VASP (175 atoms): 6,181 s on 32 vCPUs (AMD EPYC).", "r²SCAN stress of the doped cell in VASP (175 atoms): 21,107 s on 32 vCPUs (AMD EPYC).", "r²SCAN stress of the undoped cell in VASP (175 atoms): 6,287 s on 32 vCPUs (AMD EPYC)."]}